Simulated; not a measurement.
{"formula": "Sc6Co5Rh", "space_group": "Cmmm", "property": "magnetic ground state among collinear orders", "method": {"name": "r²SCAN", "program": "dft", "known_error": "On metals of V to Ni other than oxides and halides in our tests, it told rightly whether a magnet has a net moment or is an antiferromagnet in 82 of 96, made strong magnets' net moments 14% too large on average, and gave moments to 13 of 22 that have no magnetic order. Its competing phases and elements may have used any of our builds. Put on one zero, their energies agreed within 0.13 meV per atom in nine of ten, but about one magnetic run in fifty ended in another state."}, "notes": ["The moments are spins alone, and a site's is that within a sphere whose radius is about 0.4 of its atom's shortest bond.", "A label such as Sc1 counts that element's sites, in the structure's order.", "The polarisation is averaged over about 0.1 eV.", "Moments that are too large can reverse the polarisation's sign, as they do in iron.", "r²SCAN puts the magnetic metals Cr, Fe and Co too low in energy beside many of their compounds, so one that has been made can seem unstable, most of all where that element is among its competing phases.", "In our tests r²SCAN made most magnetic metals' net moments too large, a few by over half. A weak moment can be several times too large, and even a large one may not be real."], "caution": "Some of these results are doubtful; see the notes after them.", "structure": {"cell": {"a": 4.483, "b": 13.445, "c": 6.249}, "sites": [["Sc", "4k", 0, 0, 0.2466], ["Sc", "8n", 0, 0.3322, 0.2485], ["Co", "2b", 0.5, 0, 0], ["Co", "4i", 0, 0.1661, 0], ["Co", "4j", 0, 0.1666, 0.5], ["Rh", "2c", 0.5, 0, 0.5]], "relaxed_in": "r²SCAN", "starting_structure": "a calculated one from the Alexandria database"}, "values": {"magnetic_order": "ferrimagnetic", "kind_of_order_is_decided_in_this_method": false, "net_moment_μB_per_formula_unit": 0.31, "magnetisation_T": 0.019, "site_moments_μB": {"Sc1": -0.08, "Sc2": -0.04, "Co1": 1.24, "Co2": 1.19, "Co3": -1.24, "Rh": -0.14}, "spin_polarisation_at_fermi_level_percent": 12, "list_of_orders": [{"order": "the ground state's order (spins opposed in none of the Co1–Co2 pairs at 3.15 Å, all of the Co2–Co3 pairs at 3.15 Å and none of the Co1–Co2 pairs at 4.47 Å)", "energy_meV_per_magnetic_atom": -17.6}, {"order": "spins opposed in half of the Co1–Co2 pairs at 3.15 Å, none of the Co2–Co3 pairs at 3.15 Å and all of the Co1–Co2 pairs at 4.47 Å", "energy_meV_per_magnetic_atom": -16.3}, {"order": "parallel spins on Co1, Co2 and Co3", "energy_meV_per_magnetic_atom": 0}, {"order": "spins opposed in all of the Co1–Co2 pairs at 3.15 Å, none of the Co2–Co3 pairs at 3.15 Å and all of the Co1–Co2 pairs at 4.47 Å", "energy_meV_per_magnetic_atom": 33}]}, "ground_state": {"method": "r²SCAN", "program": "dft", "energy_above_hull_meV_per_atom": 4}, "notes_on_the_results": {"notes": ["By their coarse meshes of k-points, the list's energies can be several meV off.", "The magnetic order is undecided, since the lowest states are too close to rank with confidence. One of them has opposed spins and no net moment, and the values are for another. Spins are opposed in all of the Co2–Co3 pairs at 3.12 Å and in none of the Co1–Co2 pairs at 3.16 Å.", "This is the lowest state found from 32 collinear starts. The list's distances and energies, per Co, are from rougher runs with fewer k-points, on the structure relaxed from parallel spins. With the two compared states relaxed and with the full k-points, this state lies 19.9 meV per Co below the state whose large Co spins are parallel. The list leaves out further states, from +1.0 up."]}}